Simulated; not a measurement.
{"formula": "Cs2SO4", "space_group": "Pnma", "property": "the electronic and static permittivities, Born charges and optical vibrations at Γ", "method": {"name": "the dielectric response, starting from the crystal as relaxed in RPBE", "program": "our DFT code", "run_in": "RPBE", "as_run": ["Our DFT code calculated the response to a field and the vibrations at Γ by perturbation theory in RPBE, for the relaxed crystal."], "by_quantity": ["birefringence: RPBE, of the electrons alone, at long wavelengths; in size", "refractive index: RPBE, of the electrons alone, at long wavelengths"], "in_general": "Perturbation theory gives the electronic permittivity and, except in most magnets, the Born charges. Where it can't take the ground state's functional, another stands in. Harmonic vibrations give the ions' part. Against measurements, r²SCAN's electronic permittivity was typically 5% off (HSE06's 2%), at worst 31% high or 66% low, and the top frequency 3%. Across 120 crystals, r²SCAN's static permittivity was typically 4% off below 20, and 21% above. Our DFT code gives the electrons' response and force constants. A repeat uses VASP. Our own scripts take slopes where runs give only forces or Berry phases, impose symmetry and sum rules, find the modes, and apply Gonze and Lee's formulas."}, "notes": ["Our DFT code calculated the response to a field and the vibrations at Γ by perturbation theory in RPBE, for the relaxed crystal."], "structure": {"cell": {"a": 9.021, "b": 6.454, "c": 11.564}, "sites": [["Cs", "4c", 0.0028, 0.25, 0.1849], ["Cs", "4c", 0.3425, 0.25, 0.9118], ["S", "4c", 0.2584, 0.25, 0.5861], ["O", "4c", 0.2044, 0.25, 0.4619], ["O", "4c", 0.4252, 0.25, 0.5891], ["O", "8d", 0.2003, 0.0585, 0.6462]], "relaxed_in": "RPBE", "starting_structure": "a measured one from the Crystallography Open Database"}, "values": {"electronic_permittivity": 2.28, "static_permittivity": 10.7, "refractive_index": 1.511, "birefringence": 0.009, "lowest_optical_vibration_at_Γ_in_cm⁻¹": 26, "highest_vibration_at_Γ_without_the_longitudinal_shift_in_cm⁻¹": 1067, "highest_vibration_at_Γ_with_the_longitudinal_shift_in_cm⁻¹": 1076}, "notes_on_the_results": {"notes": ["Electronic permittivity ε∞, with the ions held: 2.27 along a, 2.30 along b and 2.28 along c, with a mean of 2.28. Well below the gap and above the vibrations, the mean gives a refractive index of 1.511, and the birefringence is 0.009.", "Born charges in e, as means over directions: Cs1 +1.34, Cs2 +1.30, S +3.03, O1 −1.44 (principal values −2.17, −1.09 and −1.05), O2 −1.38 (principal values −2.12, −1.02 and −0.99), O3 −1.43 (principal values −2.24, −1.05 and −1.00).", "Static permittivity, with the ions free and the cell held: 10.7 along a, 11.2 along b and 10.0 along c, with a mean of 10.7. Of the 8.37 that the ions add to the mean, 1.76 comes from the vibration at 64 cm⁻¹ (kinetic energy 45% O, 37% Cs and 19% S), 1.19 from that at 59 cm⁻¹ (52% O, 31% Cs and 17% S) and 1.08 from that at 56 cm⁻¹ (60% O and 31% Cs). The lowest vibration that adds 0.1 or more is at 37 cm⁻¹ (95% Cs), and adds 0.39. The polar vibrations' mean frequency, weighted by what each adds and taken over inverse squares, is 59 cm⁻¹.", "Optical vibrations at Γ, without the longitudinal shift, run from 26 to 1067 cm⁻¹, and number 81. The lowest one's kinetic energy is 72% Cs and 23% O, and the highest one's 53% O and 47% S. With the field that a long polar wave brings, the highest frequency in any direction is 1076 cm⁻¹."]}, "run_times": {"this_calculation": ["Our DFT code, RPBE DFPT Γ-point phonons, permittivity and Born charges with their ground state (28 atoms, 18 k-points, 18-point k-mesh for the density and further k-points of its own for the field's response): 54 s on 16 vCPUs (AMD EPYC)."]}}